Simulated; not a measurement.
{"formula": "Ti4Cr3Mn5", "space_group": "Amm2", "property": "Bader charges", "method": {"name": "r²SCAN, with Bader's analysis of the density", "program": "our DFT code", "known_error": "In our tests on over 100 crystals, our DFT code's and VASP's mean charges of an element differed by 0.01 e in the median, and by about 0.3 e at most, in perchlorates, where our DFT code's match a calculation with all the electrons."}, "notes": ["Sites are numbered by element in the order of the structure's list, and are given only where an element's atoms differ by 0.05 e or more.", "A Bader charge is not an oxidation state: in a salt it's usually smaller, and in an alloy it also counts how the atoms share the space.", "Our own script averages the atoms' charges, and gives any maximum of the density on a bond between two like atoms of a non-metal or metalloid to those atoms.", "Electrons between the atoms, as in an electride, count as an atom's unless the density has a maximum there.", "The remaining notes are on the crystal's structure and ground state.", "r²SCAN puts the magnetic metals Cr, Fe and Co too low in energy beside many of their compounds, so one that has been made can seem unstable, most of all where that element is among its competing phases.", "r²SCAN can give a metal moments that are too large, or that the real one lacks, and can choose the wrong order."], "values": {"mean_charges_e": {"Ti": 1.21, "Cr": -0.4, "Mn": -0.72}, "charges_of_unlike_sites_e": {"Mn1": -0.68, "Mn2": -0.79, "Mn3": -0.68}, "mean_basin_volumes_Å3": {"Ti": 11.2, "Cr": 14.8, "Mn": 15.5}}, "structure": {"cell": {"a": 7.775, "b": 5.026, "c": 8.526}, "sites": [["Ti", "4c", 0.1826, 0, 0], ["Ti", "4c", 0.314, 0, 0.32], ["Cr", "2a", 0, 0, 0.4829], ["Cr", "4c", 0.2502, 0, 0.6606], ["Mn", "2b", 0.5, 0, 0.8339], ["Mn", "4d", 0, 0.2463, 0.2464], ["Mn", "4e", 0.5, 0.2462, 0.0717]], "relaxed_in": "r²SCAN", "starting_structure": "a guess, made by putting other elements into another crystal's structure, and relaxing or resizing it with learned potentials"}, "ground_state": {"method": "r²SCAN", "program": "our DFT code", "energy_above_hull_meV_per_atom": 37, "magnetic_order": "antiferromagnetic"}, "notes_on_the_results": {"notes": ["The remaining notes are on the crystal's structure and ground state.", "Against the structure on which the magnetic orders were first compared, the lowest one's relaxation shifts atoms by up to 0.10 Å."]}, "run_times": {"this_property": ["Our DFT code, r²SCAN single point with Bader charges (24 atoms, 280 k-points, spin-polarised): 2.4 min on 16 vCPUs (AMD EPYC)."]}}